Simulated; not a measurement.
{"formula": "Rb2KHoF6", "space_group": "Fm-3m", "property": "refractive index and optical absorption", "method": {"name": "r²SCAN by independent particles, moved to HSE06's gap, without excitons, local fields, phonons or spin–orbit coupling", "program": "our DFT code"}, "notes": ["The 4f electrons of Ho are held in the core, so every transition from or to them is missing, and the real crystal can absorb light below these onsets.", "The onsets rest on HSE06's gap, which is too narrow in such halides, and leave out excitons, which lower a real edge and so take back part of that error. In our tests on five, that gap lay from 1.5 eV under the measured edge of absorption to 0.3 above it.", "The remaining notes are on the crystal's structure and ground state.", "Ho is calculated as trivalent, with its 4f electrons held in the core, so their moment and levels are left out. Its PAW file is pslibrary's, regenerated with an added f projector that was set by agreement with VASP.", "The gap in r²SCAN is usually too narrow, but the 4f levels that are left out, above all Pr's and Tb's, can really lie inside a wide gap, and make the real one narrower still."], "values": {"refractive_index_at_long_wavelengths": 1.41, "electronic_permittivity": 1.99, "refractive_index_at_589_nm": 1.42, "abbe_number": 97, "onset_of_direct_absorption_at_1_per_μm_eV": 8.29, "onset_above_band_gap_eV": 0.04, "onset_of_direct_absorption_at_10_per_μm_eV": 9.32, "direct_absorption_at_589_nm_per_μm": 0, "efficiency_of_an_ideal_solar_cell_0.5_μm_thick_by_direct_absorption_percent": 0.0}, "structure": {"cell": {"a": 9.293}, "sites": [["Rb", "8c", 0.25, 0.25, 0.25], ["K", "4a", 0, 0, 0], ["Ho", "4b", 0.5, 0.5, 0.5], ["F", "24e", 0.2694, 0, 0]], "relaxed_in": "r²SCAN", "starting_structure": "a calculated one from the Open Quantum Materials Database"}, "ground_state": {"method": "r²SCAN", "program": "our DFT code", "energy_above_hull_meV_per_atom": 29, "magnetic_order_without_4f_moments": "none"}, "notes_on_the_results": {"notes": ["Every transition is moved up by 1.23 eV, which makes the least direct gap 8.25 eV, as in HSE06. That is also its band gap.", "The transition across r²SCAN's least direct gap, at Γ, is allowed: its Kane energy 2|p|²/m is 2.73 eV, as a mean over polarisations. That is summed over the 6 transitions within about 0.03 eV of the lowest.", "Up to 15 eV, the mean ε₂, smoothed, has peaks of 4.4 at 11.5 eV and 0.75 at 13.9 eV.", "The remaining notes are on the crystal's structure and ground state.", "The crystal lies 29 meV per atom above another structure of this formula, one built by analogy with a form of Rb₂KYF₆, in space group P2_1/c."], "on_the_method": {"known_error": "We have no test with 4f electrons held in the core, and in our tests on 54 other crystals with direct gaps over 1.2 eV, it missed the refractive index measured below the gap by 3% on average."}}, "run_times": {"this_property": ["Our DFT code, HSE06 single point with band energies (10 atoms, 3×3×3 k-mesh, bands at 3 k-points): 25 s on 16 vCPUs (AMD EPYC).", "Our DFT code, r²SCAN single point with independent-particle optics, 2 runs (10 atoms, 5×5×5 k-mesh): 8 s (1 k-point for the optics, 34 empty bands) and 36 s (50 empty bands) on 4 vCPUs (AMD EPYC).", "Together these used 9.6 vCPU-minutes."]}}